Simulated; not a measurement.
{"formula": "LuOs2Si2", "space_group": "I4/mmm", "property": "plasma frequency and Fermi velocity", "method": {"name": "r²SCAN", "program": "The DFT code and BoltzTraP2 26.3.1", "known_error": "In our tests on 28 metals, its plasma frequencies missed the measured ones by 13% in the median and were mostly too high, most of all in the magnets Fe and FeSn, at 1.7 and 2.6 times the measured."}, "notes": ["BoltzTraP2 interpolated the bands from 264 irreducible k-points. The sums over the Fermi surface are at 300 K, without spin–orbit coupling. The plasma frequency is Drude's, unscreened. All electrons are taken to have one mean free path λ, which isn't calculated. Correlations that make electrons heavier are left out."], "values": {"plasma_frequency_eV": 4.76, "rms_fermi_velocity_1e5_m_per_s": 5.22, "resistivity_times_mean_free_path_1e-16_ohm_m2": 11.8, "lowest_plasma_frequency_eV": 4.49, "highest_plasma_frequency_eV": 5.26, "resistivity_times_mean_free_path_along_best_axis_1e-16_ohm_m2": 9.6, "resistivity_times_mean_free_path_along_worst_axis_1e-16_ohm_m2": 13.4}, "structure": {"cell": {"a": 4.141, "c": 9.49}, "sites": [["Lu", "2a", 0, 0, 0], ["Os", "4d", 0, 0.5, 0.25], ["Si", "4e", 0, 0, 0.3725]], "relaxed_in": "r²SCAN", "starting_structure": "a calculated one from the Materials Project"}, "ground_state": {"method": "r²SCAN", "program": "dft", "energy_above_hull_meV_per_atom": 0, "magnetic_order": "none"}, "notes_on_the_results": {"notes": ["The plasma frequency is 4.49 eV in the ab plane and 5.26 along c, with a root mean square of 4.76. On their own k-mesh, these sums have 0.52 states per eV and atom at the Fermi level.", "The resistivity times λ is 13.4 × 10⁻¹⁶ Ω m² in the ab plane and 9.60 along c, with a harmonic mean of 11.8."]}, "run_times": {"this_property": ["r²SCAN single point with band energies, 3 runs (5 atoms, 600 k-points): from 5 s (bands at 89 k-points) to 13 s (bands at 264 k-points) on 4 vCPUs (AMD EPYC), summing to 30 s.", "BoltzTraP2, band interpolation and Boltzmann transport, 2 runs (5 atoms, 5 bands): 13 s (89 irreducible k-points) and 13 s (264 irreducible k-points) on 4 vCPUs (AMD EPYC).", "Together these used 3.7 vCPU-minutes."]}}